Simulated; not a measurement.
{"formula": "CoPdIrO6", "space_group": "P-31c", "property": "Mössbauer parameters", "of": {"nucleus": "193Ir"}, "method": {"name": "r²SCAN", "program": "dft", "known_error": "These runs use the DFT code's usual PAW data, as the ground state did."}, "notes": ["The hyperfine field rests on the calculated magnetic order, leaves out its orbital and dipolar parts, which can be as large, and isn't given as a value. It has hardly been tested at this nucleus, and may be several times off.", "Spin–orbit coupling is left out, which can move the gradients at and beside Ir. In our tests it moved some heavy elements' by next to nothing, and Bi's in Bi₂Se₃ by over half.", "The gradients are those of the magnetic state, whose order, uneven filling of the orbitals or slight distortion can give a site a gradient or an asymmetry that the structure's symmetry forbids.", "The gradient at Ir depends on how its open d shell is filled, which spin–orbit coupling, left out here, can change. In our tests on four salts of Fe with nearly degenerate d orbitals, the splittings were mostly 1.6 to 3 times too large.", "The remaining notes are on the crystal's structure and ground state.", "The magnetic orders were compared without spin–orbit coupling, which is strong on Ir, and can change which is lowest.", "r²SCAN+U can choose the wrong magnetic order, or give one to a crystal that really has none."], "caution": "The crystal's structure or ground state is in some doubt; see the notes after the results.", "structure": {"cell": {"a": 5.067, "c": 8.695}, "sites": [["Co", "2b", 0, 0, 0], ["Pd", "2c", "1/3", "2/3", 0.25], ["Ir", "2d", "2/3", "1/3", 0.25], ["O", "12i", 0.0092, 0.3534, 0.6283]], "relaxed_in": "r²SCAN+U (U = 2.3 eV on Co)", "starting_structure": "a calculated one from the Alexandria database"}, "values": {"sites": {"Ir": {"isomer_shift_mm_per_s": 0.63, "quadrupole_splitting_mm_per_s": 1.62, "Vzz_1e21_V_per_m2": 10.5, "asymmetry": 0, "Vzz_axis": "along c", "contact_hyperfine_field_T": null}}}, "ground_state": {"method": "r²SCAN+U", "program": "dft", "energy_above_hull_meV_per_atom": 84, "magnetic_order": "ferrimagnetic", "kind_of_order_is_decided_in_this_method": false}, "notes_on_the_results": {"notes": ["The parameters are for atoms at rest. Velocities are for the γ ray of 73 keV. They are calculated without the U, on the structure and in the magnetic order that r²SCAN+U gave. The splitting has the sign of eQVzz, for the ground level's tabulated quadrupole moment Q of +751 mb (Stone, IAEA, INDC(NDS)-0833, 2021).", "At Ir the calculation gives a contact hyperfine field of +78.4 T, counted as positive along the crystal's net spin moment.", "By Löwdin's projections in the DFT code, Ir's d orbitals hold 6.64 electrons, and dxy + dx²−y² − (dxz + dyz)/2 − dz² is +0.04, with z along the axis of Vzz. These counts move charge from anions to cations, so they compare only between sites with like neighbours, and to about 0.03 electron. A positive imbalance makes Vzz more positive, but uneven p orbitals, which aren't counted, often outweigh it.", "The isomer shift is against Ir metal, from the density at the nucleus by a straight line that is fitted to the measured shifts of 7 sites. So few sites make the known error itself unsure, and five of them are complex ions, which we calculated in salts of our own choice.", "The remaining notes are on the crystal's structure and ground state.", "The Co and Ir ions lie on a symmetry axis and, by a rough count from the net moment, may have their d level partly filled, and no run started from a Jahn–Teller distortion that alternates from ion to ion. So r²SCAN+U could have missed a gap that needs such a distortion, or an order of the orbitals or charges.", "The electrons with a U may settle in several states, and this is the lowest that a search found in this cell.", "The crystal comes out as a metal with its U, which suits insulators: a U favours moments, and an order of charges or orbitals that would open a gap can be missed."]}, "run_times": {"this_property": ["r²SCAN single point with electric field gradients (18 atoms, 1,296 k-points, spin-polarised): 2.1 min on 16 vCPUs (Intel Xeon).", "r²SCAN single point with electric field gradients on a coarser k-mesh as a check (18 atoms, 600 k-points, spin-polarised): 1.7 min on 4 vCPUs (Intel Xeon).", "r²SCAN single point (18 atoms, 48 k-points, spin-polarised): 40 s on 4 vCPUs (Intel Xeon).", "r²SCAN single point, 2 runs (18 atoms, 600 k-points, spin-polarised): 23 to 57 s each on 16 vCPUs.", "Together these used 64 vCPU-minutes."]}}